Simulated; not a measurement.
{"formula": "CsNdO2", "space_group": "P6_3/mmc", "property": "surface energy and band edges", "of": {"face": "(1 0 -1 0)", "termination": "Cs (out of CsO2), with 2 O (out of CsO2) at 1.06 Å and 2 Nd at 2.13 Å beneath it as cut"}, "method": {"name": "r²SCAN on a slab", "program": "our DFT code"}, "notes": ["The cut isn't flat, but goes round some atoms.", "The cut breaks 7.9 Cs–O (3.11 Å) and 7.9 Nd–O (2.43 Å) bonds per nm², for the two new faces together.", "The slab is bare and stoichiometric. A learned potential (PET-OMat) chose its cut and starting positions, from which r²SCAN relaxed it, with its middle held.", "The remaining notes are on the crystal's structure and ground state.", "Nd is calculated as trivalent, with its 4f electrons held in the core, so their moment and levels are left out. Its PAW file is pslibrary's, regenerated with an added f projector that was set by agreement with VASP.", "The gap in r²SCAN is usually too narrow, but the 4f levels that are left out, above all Pr's and Tb's, can really lie inside a wide gap, and make the real one narrower still."], "caution": "Some of these results are doubtful; see the notes after them.", "structure": {"cell": {"a": 3.684, "c": 13.791}, "sites": [["Cs", "2c", "1/3", "2/3", 0.25], ["Nd", "2a", 0, 0, 0], ["O", "4f", "1/3", "2/3", 0.5855]], "relaxed_in": "r²SCAN", "starting_structure": "a measured one from the Crystallography Open Database", "slab": {"atoms": 48, "thickness_A": 19.1, "surface_cell": {"a": 3.68, "b": 13.79, "gamma": 90.0}}}, "values": {"surface_energy_J_per_m2": null, "ionisation_energy_eV": null, "electron_affinity_eV": null}, "ground_state": {"method": "r²SCAN", "program": "our DFT code", "energy_above_hull_meV_per_atom": 0, "magnetic_order_without_4f_moments": "none"}, "notes_on_the_results": {"notes": ["More than 3.5 Å below the face, neighbouring atoms move 0.5 Å against each other as the slab relaxes, so it may no longer be a piece of this crystal. So its figures are unreliable, and none is given as a value.", "The remaining notes are on the crystal's structure and ground state.", "Only estimates put some other structures of this formula higher, so one may still be lower. They rest partly on a stored DFT result in VASP's r²SCAN, shifted by a fit to the scale of our DFT code's r²SCAN, and partly on a structure that a learned potential relaxed, and DFT didn't."], "on_the_method": {"known_error": "None applies, since it gives no value."}}, "run_times": {"this_property": ["The learned potential PET-OMat, first guess at the structure, which DFT may not use (8 atoms): 7 s on 4 vCPUs (Intel Xeon).", "The learned potential PET-OMat, screening and relaxations of candidate slabs, 3 runs (at most 128 atoms): from 59 s (1 face) to 10 min (13 faces) on 16 vCPUs (AMD EPYC), summing to 13 min.", "Our DFT code, r²SCAN relaxation in a fixed cell (16 atoms, 15 k-points, cell with vacuum, 4 steps): 25 s on 4 vCPUs (Intel Xeon).", "Our DFT code, r²SCAN relaxation in a fixed cell, 5 runs (cell with vacuum): from 23 s (32 atoms, 10 k-points, 4 steps) to 63 s (48 atoms, 6 k-points, 7 steps) on 16 vCPUs (Intel Xeon), summing to 3.8 min.", "Our DFT code, r²SCAN single point, 7 runs: from 12 s (8 atoms, 96 k-points) to 76 s (32 atoms, 12 k-points, cell with vacuum) on 4 vCPUs (Intel Xeon), summing to 3.7 min.", "Our DFT code, r²SCAN single point, 4 runs (cell with vacuum): from 26 s (32 atoms, 24 k-points) to 45 s (72 atoms, 8 k-points) on 16 vCPUs (Intel Xeon), summing to 2.5 min.", "Our DFT code, r²SCAN single point with band energies, 3 runs (cell with vacuum): from 64 s (32 atoms, 24 k-points, bands at 26 k-points) to 85 s (48 atoms, 12 k-points, bands at 21 k-points) on 16 vCPUs (Intel Xeon), summing to 3.7 min.", "Our DFT code, r²SCAN single point with band energies, 2 runs (8 atoms, bands at 1 k-point): 4 s (50 k-points) and 5 s (72 k-points) on 4 vCPUs (Intel Xeon).", "Our DFT code, HSE06 single point with band energies (8 atoms, 50 k-points, bands at 3 k-points): 34 s on 16 vCPUs (Intel Xeon).", "Our DFT code, HSE06 single point, 2 runs (cell with vacuum): 2.5 min (16 atoms, 8 k-points) and 12 min (48 atoms, 2 k-points) on 16 vCPUs (Intel Xeon).", "Together these used 11 vCPU-hours.", "These runs were for 3 cuts of its faces together."]}}